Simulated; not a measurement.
{"formula": "Hg3(SeO4)(TeO3)2", "space_group": "P2_1", "property": "band gap", "method": {"name": "HSE06, without phonons or spin–orbit coupling, but for the values that name the coupling", "program": "dft", "known_error": "In our tests on 150 semiconductors to which it gave 1 to 4 eV, HSE06 missed the measured gap by 0.3 eV on average, and was up to about 1 eV too narrow in ionic ones."}, "notes": ["The change that spin–orbit coupling makes to the gap is from HSE06 made self-consistent with it.", "Coordinates of k are in the reciprocal axes of the conventional cell."], "values": {"band_gap_eV": 3.65, "gap_type": "direct", "valence_top_at": "zone-boundary point k = (0.5, 0, 0)", "conduction_bottom_at": "zone-boundary point k = (0.5, 0, 0)", "least_direct_gap_eV": 3.65, "band_gap_with_spin_orbit_eV": 3.61, "gap_type_with_spin_orbit": "indirect, but nearly direct", "least_direct_gap_with_spin_orbit_eV": 3.63}, "structure": {"cell": {"a": 8.344, "b": 5.428, "c": 11.231, "beta": 109.59}, "sites": [["Hg", "2a", 0.0081, -0.0049, 0.3709], ["Hg", "2a", 0.0113, 0.026, 0.8858], ["Hg", "2a", 0.3051, 1, 0.6989], ["Te", "2a", 0.2786, 0.4853, 0.4456], ["Te", "2a", 0.3041, 0.5286, 0.9465], ["Se", "2a", 0.3513, 1.0073, 0.2154], ["O", "2a", 0.086, 0.3758, 0.3123], ["O", "2a", 0.1209, 0.6634, 0.9868], ["O", "2a", 0.147, 0.6878, 0.5161], ["O", "2a", 0.1637, 0.3323, 0.8097], ["O", "2a", 0.2235, 0.8368, 0.2676], ["O", "2a", 0.2623, 0.1907, 0.5314], ["O", "2a", 0.243, 0.1867, 0.0978], ["O", "2a", 0.3217, 0.8235, 0.8638], ["O", "2a", 0.4689, 0.1809, 0.334], ["O", "2a", 0.4761, 0.8221, 0.1689]], "relaxed_in": "r²SCAN+rVV10", "starting_structure": "a calculated one from the Materials Project"}, "ground_state": {"method": "r²SCAN+rVV10", "program": "dft", "energy_above_hull_meV_per_atom": 40, "band_gap_eV": 2.64, "band_gap_with_spin_orbit_eV": 2.58, "magnetic_order": "none"}, "notes_on_the_results": {"notes": ["The valence bands are as high at the zone-boundary point k = (0.5, 0, −0.5), to within 0.01 eV."]}, "run_times": {"this_property": ["HSE06 single point with band energies (32 atoms, 30 k-points, bands at 6 k-points): 62 s on 32 vCPUs (AMD EPYC).", "HSE06 single point with band energies (32 atoms, 9 k-points, bands at 2 k-points): 33 s on 16 vCPUs (AMD EPYC).", "HSE06+SOC single point with band energies (32 atoms, 9 k-points, bands at 2 k-points): 2.5 min on 32 vCPUs (AMD EPYC).", "Together these used 2.0 vCPU-hours."]}}